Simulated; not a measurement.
{"formula": "Cs2SeO4", "space_group": "Pnma", "property": "electric field gradients and quadrupole couplings", "method": {"name": "r²SCAN", "program": "dft", "known_error": "In our tests on 74 crystals, 83 quadrupole couplings of various elements lay typically 10% from the measured ones, and within 25% four times in five, though small ones can be far off."}, "notes": ["The gradients are for atoms at rest. Vzz is the tensor's principal value of largest size. A coupling is the size of eQVzz/h, for the isotope's tabulated quadrupole moment Q (Stone, IAEA, INDC(NDS)-0833, 2021). A site's number counts its element's sites in the structure's order.", "The remaining notes are on the crystal's structure and ground state.", "The gap in r²SCAN is typically 20 to 30% too narrow, by our tests."], "caution": "The crystal's structure or ground state is in some doubt; see the notes after the results.", "structure": {"cell": {"a": 8.415, "b": 6.436, "c": 11.296}, "sites": [["Cs", "4c", 0.0114, 0.25, 0.2028], ["Cs", "4c", 0.3264, 0.25, 0.9094], ["Se", "4c", 0.2649, 0.25, 0.5808], ["O", "4c", 0.2011, 0.25, 0.4422], ["O", "4c", 0.4605, 0.25, 0.5858], ["O", "8d", 0.1955, 0.0405, 0.6477]], "relaxed_in": "r²SCAN", "starting_structure": "a measured one from the Crystallography Open Database"}, "values": {"sites": {"Cs1": {"Vzz_1e21_V_per_m2": -2.23, "asymmetry": 0.69, "isotope": "133Cs", "quadrupole_coupling_size_MHz": 0.185, "highest_NQR_line_MHz": 0.038}, "Cs2": {"Vzz_1e21_V_per_m2": 3.04, "asymmetry": 0.28, "isotope": "133Cs", "quadrupole_coupling_size_MHz": 0.252, "highest_NQR_line_MHz": 0.054}, "Se": {"Vzz_1e21_V_per_m2": -0.74, "asymmetry": 0.66}, "O1": {"Vzz_1e21_V_per_m2": 16.7, "asymmetry": 0.0, "Vzz_axis": "towards a neighbouring Se", "isotope": "17O", "quadrupole_coupling_size_MHz": 10.4, "highest_NQR_line_MHz": 3.11}, "O2": {"Vzz_1e21_V_per_m2": 17.0, "asymmetry": 0.02, "Vzz_axis": "along a (towards a neighbouring Se)", "isotope": "17O", "quadrupole_coupling_size_MHz": 10.5, "highest_NQR_line_MHz": 3.15}, "O3": {"Vzz_1e21_V_per_m2": 16.7, "asymmetry": 0.02, "Vzz_axis": "towards a neighbouring Se", "isotope": "17O", "quadrupole_coupling_size_MHz": 10.3, "highest_NQR_line_MHz": 3.1}}}, "ground_state": {"method": "r²SCAN", "program": "dft", "energy_above_hull_meV_per_atom": 0, "magnetic_order": "none"}, "notes_on_the_results": {"notes": ["By Löwdin's projections, O1's p orbital along the axis of Vzz holds 1.36 electrons, and the two across it 1.78 each on average; O2's p orbital along the axis of Vzz holds 1.36 electrons, and the two across it 1.79 each on average; O3's p orbital along the axis of Vzz holds 1.36 electrons, and the two across it 1.78 each on average. These counts move charge from anions to cations, so they compare only between sites with like neighbours, and to about 0.03 electron. In our tests such counts followed large changes of a gradient, but not always those of about 10%.", "The remaining notes are on the crystal's structure and ground state.", "Learned potentials relaxed some other structures of this formula and put them higher, and DFT didn't calculate them, so one may still be lower."]}, "run_times": {"this_property": ["r²SCAN single point with electric field gradients (28 atoms, 72 k-points): 17 s on 16 vCPUs (AMD EPYC).", "r²SCAN single point (28 atoms, 72 k-points): 23 s on 16 vCPUs (AMD EPYC).", "Together these used 11 vCPU-minutes."]}}